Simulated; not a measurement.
{"fragment": "NbCl5", "formula": "NbCl5", "covered_by": "N(CH3)2*, 5 in the cell, or 3.3 a nm²", "face": "NbSi₂(10-12)", "about": "Part of a network of reactions for the thermal atomic layer deposition of NbSi2 on itself. The slab was cut from the crystal at rev-vdW-DF2's lattice (a = 4.810, c = 6.607 Å), and is 7.6 Å thick, with its lowest 52% of atoms held and Si outermost. In rev-vdW-DF2 it had the lowest surface energy, by only 1 to 3%, of 24 endings of 6 low-index faces that aren't polar, each in its smallest cell, at chemical potentials midway between those of the film's equilibria with its two neighbouring solids. In rev-vdW-DF2's tests of this slab with Cl, CO and an adatom, a finer k-mesh than the energies' moved an energy of adsorption by up to 0.006 eV (0.5%), a wider cell (where the site was the same) by 0.01 eV (1.0%), and more held layers by 0.03 eV (2.5%), where the percentages are of those energies' mean size.", "method": "Plane-wave PAW DFT in our DFT code. rev-vdW-DF2 made the structures and vibrations, from starts that learned potentials proposed, and r²SCAN+rVV10, optB88-vdW and RPBE are single points on those structures. optB88-vdW is close kin to rev-vdW-DF2, so their agreement shows little. RPBE has no dispersion, so it binds large fragments too weakly, to the slab and to each other. A star marks what is adsorbed. Energies are electronic, with no zero-point energy unless they say so. PET-MAD ran with D3 dispersion. The slab is Nb27Si60, with its lowest 45 atoms held, in a cell of 1.53 nm² by 30 Å, with a dipole correction. Its k-mesh is 2×2 shifted for structures and 3×3 shifted for energies, which are extrapolated from a Gaussian smearing of 0.2 eV. Each energy had a search for lower electronic states. rev-vdW-DF2's also tested for a magnet, and the other methods have spin only where it found one. In a bond or a structure the slab's atoms are marked (s) and the layer's (l), and z is from the slab's highest atom under the layer alone. Atoms count as bonded within 1.22 times the sum of their covalent radii plus 0.1 Å, and hollows of different stacking aren't told apart. Wavenumbers are with the slab held still, so by the reduced mass the stretch of a bond to one of its atoms is too low, by up to about half where that atom is much the lighter. The layer is held still too, so the stretch of a heavy atom's bond to one of its light atoms can be several times too low. The layer's copies are spectators, and whatever the equation names is added to them. Every structure has that same count, which stay whole on the slab but are arranged anew, and its energy is taken against the layer alone, as its own search arranged it, which needn't be the lowest way. What is added can squeeze the spectators into the rest of a small cell, which can cost more than on a wide face at this coverage. Only a metal atom that is added, bare or in a complex, may bond to spectators, and not if one of its ligands is their like. Any other bond to one counts as another species, and so as another step. Whether such a layer would form, or last at a process's temperature, isn't tested here.", "the_layer_alone_in_rev-vdW-DF2": {"copies_by_their_bonds": {"N to 1 Nb and 1 Si": 3, "N to 1 Si": 2}}, "known_errors": ["Against 9 binding energies of H, O and small molecules on Ru, Rh and Ir, derived from measurements, the mean absolute error was 0.33 eV (29% of the mean size) in rev-vdW-DF2, 0.49 (43%) in r²SCAN+rVV10, 0.33 (29%) in optB88-vdW and 0.29 (25%) in RPBE. In rev-vdW-DF2, all of them were too strong. RPBE's error is mostly that of NH₃ and two alkanes, which it binds too weakly or not at all. In rev-vdW-DF2, 7 differences between them of over 0.2 eV (0.61 on average) were 25% off, and 100% had the right sign. So rev-vdW-DF2 missed our pass mark (0.2 eV and 25%, with differences under 50% off and 85% right in sign). Trends between faces are barely tested. No measured case had a halogen, a precursor or a large ligand, or was on Mo or a compound.", "In all 26 whole reactions that were checked against tabulated enthalpies (of metal halides, carbonyls and RuO₄), all four methods put the way from the gaseous precursor to the film too far uphill, by a mean 1.6 to 1.9 eV a molecule (47% to 57% of the mean size). Their spread doesn't show this error, and how it's shared among the steps is unknown.", "That check is of clean faces. Among spectators only two values were checked, water's binding among O on Ru and CO's barrier to burning among O on Rh (with 0.44 of a layer, against the measured 0.5), and the mean absolute error was 0.18 eV (20% of the mean size) in rev-vdW-DF2, 0.33 (37%) in r²SCAN+rVV10, 0.18 (21%) in optB88-vdW and 0.27 (30%) in RPBE. These are too few for a pass.", "A lower arrangement may exist. A fragment that is no step's reactant has seldom had such a start.", "Of 161 random states and tops on covered faces, a search twice as long from another seed found one lower by over 0.1 eV for 29 (18%), by 1.12 eV at most, and only a higher one for 25. It found one for 1 of the 2 that had none.", "In 14 random cases with no spin in the narrower cells, VASP's r²SCAN+rVV10 gave the saddles' heights over their two ends within 0.008 eV of this program's on average (1.0% of their mean size), and 0.04 eV at worst."], "search": "The learned potential PET-MAD relaxed 56 starts, and then 32 changes to the lowest. The starts brought the free molecule down onto the layer or into a hole in it, or took its poses from the clean face, so a lower form may lie behind a barrier. One more had DFT's state on the clean face, held while the spectators settled. Some were set aside, as one of the slab's atoms left its site (5 starts); it broke up (3 starts); a spectator broke up (1 start). Another learned potential relaxed the lowest again. DFT relaxed 5 of the proposed structures.", "reaction": "NbCl5(g) → NbCl5*", "its_energy_eV": {"covered": {"rev-vdW-DF2": -1.55, "r²SCAN+rVV10": -1.68, "optB88-vdW": -1.52, "RPBE": 1.13, "range": "2.81 eV, 191% of their mean size (0.16 eV without RPBE)", "signs": "differ, but only by RPBE's"}, "clean": {"rev-vdW-DF2": -2.58, "r²SCAN+rVV10": -2.65, "optB88-vdW": -2.44, "RPBE": -0.85}}, "rise_from_the_clean_face_eV": {"rev-vdW-DF2": 1.03, "r²SCAN+rVV10": 0.98, "optB88-vdW": 0.92, "RPBE": 1.99, "range": "1.07 eV, 87% of their mean size (0.11 eV without RPBE)", "signs": "agree"}, "entrance": "PET-MAD pressed the molecule through the layer onto the slab and lifted it off in several ways, and DFT relaxed only the highest point of the lowest one or two, with the height of its centre held and springs that keep its bonds from stretching far, which can raise it. A point whose layer then moved by over 0.8 Å is passed over, so the easiest way in may be lower. It lay 2.7 Å from the slab, and at -0.10 eV against the free molecule in rev-vdW-DF2. So no clear barrier over the gas was seen, but the potential may hide one further in. The layer moved by up to 0.3 Å in that relaxation, so a point further in may lie higher.", "in_rev-vdW-DF2": {"bonded": "Nb to 3 Nb and 2 Si; Cl to 1 Nb (×3); Cl to 1 Si", "bonded_on_the_clean_face": "Nb to 2 Nb and 5 Si; Cl to 1 Si (×2); Cl to 1 Nb (×2)", "bonds_to_the_slab_Å": {"Nb1–Si(s)": [2.52, 2.58], "Nb1–Nb(s)": [3.37, 3.43, 3.43], "Cl2–Nb(s)": [2.6], "Cl3–Nb(s)": [2.52], "Cl4–Nb(s)": [2.6], "Cl6–Si(s)": [2.29]}, "own_bonds_Å": {"Nb1–Cl2": 2.53, "Nb1–Cl3": 2.48, "Nb1–Cl4": 2.54, "Nb1–Cl5": 2.41, "Nb1–Cl6": 2.67}, "bader_charge_e": -1.48, "bader_charges_e": {"Nb1": 1.54, "Cl2": -0.6, "Cl3": -0.59, "Cl4": -0.6, "Cl5": -0.59, "Cl6": -0.64}, "work_function_eV": {"the_layer_alone": 3.5, "with_it": 4.25}, "to_the_nearest_spectators_Å": ["Cl3–H(l) 2.57", "Cl6–H(l) 2.77", "Cl2–C(l) 3.12"], "structure_Å": "Nb1 0.00 0.00 1.13; Cl2 -2.06 -1.46 1.34; Cl3 2.33 -0.69 1.62; Cl4 1.08 2.29 1.36; Cl5 -0.09 -0.11 3.54; Cl6 -2.04 1.66 1.55; Nb(s) -2.04 -1.37 -1.26; Nb(s) 1.15 2.19 -1.24; Nb(s) 2.60 -0.72 -0.88; Si(s) -1.38 1.31 -0.61; Si(s) 0.31 -2.07 -0.27; H(l) 4.03 0.98 2.57; H(l) -4.25 0.30 2.53; C(l) -4.03 -3.84 1.77"}, "doubts": ["Some of these results are doubtful; see the notes after them."], "notes_on_the_results": {"doubts": ["On PET-MAD 14 of 112 starts of NbCl5* on the clean face broke up, so it may split as it lands. Its state is only the lowest that stayed whole."]}, "run_times": ["a search for a fragment's layers with the learned potential PET-MAD (195 atoms): 8,173 s on 16 vCPUs (AMD EPYC).", "anneals by molecular dynamics, and relaxations with a learned potential, and not DFT (132 atoms): 112 s on one shared H100.", "relaxations with a learned potential, and not DFT, 2 runs (132 to 138 atoms): 1 s each on one shared H100.", "rev-vdW-DF2 relaxation of a slab in our DFT code, 10 runs (132 to 138 atoms): 189 to 819 s each on 16 vCPUs (AMD EPYC, Intel Xeon).", "rev-vdW-DF2 single point on a slab in our DFT code, with a search for lower electronic states, 6 runs (132 to 138 atoms): 83 to 527 s each on 16 vCPUs (AMD EPYC, Intel Xeon).", "a search for a fragment's poses with the learned potential PET-MAD (93 atoms): 1,149 s on 16 vCPUs (AMD EPYC).", "a search for a fragment's poses among spectators with the learned potential PET-MAD (138 atoms): 1,667 s on 16 vCPUs (Intel Xeon).", "a search for spectators' places around a held fragment with the learned potential PET-MAD (138 atoms): 327 s on 16 vCPUs (Intel Xeon).", "r²SCAN+rVV10 single point on a slab in our DFT code, with a search for lower electronic states, 3 runs (132 to 138 atoms): 192 to 714 s each on 16 vCPUs (AMD EPYC, Intel Xeon).", "optB88-vdW single point on a slab in our DFT code, with a search for lower electronic states, 3 runs (132 to 138 atoms): 117 to 178 s each on 16 vCPUs (Intel Xeon).", "RPBE single point on a slab in our DFT code, with a search for lower electronic states, 3 runs (132 to 138 atoms): 36 to 236 s each on 16 vCPUs (AMD EPYC, Intel Xeon).", "rev-vdW-DF2 force constants of an adsorbate by finite differences in our DFT code (138 atoms): 686 s on 16 vCPUs (AMD EPYC).", "rev-vdW-DF2 relaxation with a molecule's height held in our DFT code, with the learned potential PET-MAD choosing the steps, 2 runs (138 atoms): 294 to 397 s each on 16 vCPUs (AMD EPYC).", "rev-vdW-DF2 single point on a slab in our DFT code, with a search for lower electronic states (138 atoms): 508 s on 32 vCPUs (Intel Xeon).", "r²SCAN+rVV10 single point on a slab in our DFT code, with a search for lower electronic states (138 atoms): 326 s on 32 vCPUs (AMD EPYC).", "optB88-vdW single point on a slab in our DFT code, with a search for lower electronic states (138 atoms): 196 s on 32 vCPUs (AMD EPYC).", "RPBE single point on a slab in our DFT code, with a search for lower electronic states (138 atoms): 97 s on 32 vCPUs (AMD EPYC)."]}